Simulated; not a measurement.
{"series": "Responses to fields and strains: Wurtzites with 2 Si on cation sites and 2 C on anion sites, in a cell of 48 formula units, stress-free", "what_changes": "the host", "about": "These values are gathered from the members' own records, and the series may have further members that aren't given here. A pair of members is compared in the methods that have both. The methods disagree on it if two put it in opposite orders, each by more than any stated margin, and it's otherwise too close to tell if one is within that margin. Signs are counted likewise. A percentage is null where the mean size is within the margin. Agreement between methods doesn't show that they're right.", "quantities": [{"quantity": "the wurtzite phase's static permittivity along c", "methods_and_checks": ["DFT, for one domain at 0 K, from structures that the learned potential PET-MAD proposed. Each functional has its own relaxations. Against measurements, the static permittivity of stress-free cells in r²SCAN+rVV10 had errors of −35 to +15% (9 values) in AlN and its alloys."], "members": [{"member": "AlN", "r²SCAN+rVV10": 9.39, "r²SCAN": 9.41, "PBEsol": 10.06, "LDA": 9.79, "HSE06": 9.39}, {"member": "Al0.75Sc0.25N", "r²SCAN+rVV10": 12.52, "r²SCAN": 12.52, "PBEsol": 13.41, "LDA": 13.21, "HSE06": 12.4}, {"member": "Al0.67Sc0.33N", "r²SCAN+rVV10": 13.75, "r²SCAN": 13.76, "PBEsol": 14.81, "LDA": 14.61, "HSE06": 13.57}], "agreement": {"margin": 0.05, "all methods": {"on_each_member's_sign": {"agree": 3, "disagree": 0}, "on_each_pair's_order": {"agree": 3, "disagree": 0}}, "r²SCAN against r²SCAN+rVV10": {"on_each_member's_sign": {"agree": 3, "disagree": 0}, "on_each_pair's_order": {"agree": 3, "disagree": 0}, "mean_difference": 0.01, "mean_absolute_difference_as_percent_of_the_mean_size": 0.1, "mean_absolute_difference_in_changes_between_members_as_percent_of_their_mean_size": 0.5}, "PBEsol against r²SCAN+rVV10": {"on_each_member's_sign": {"agree": 3, "disagree": 0}, "on_each_pair's_order": {"agree": 3, "disagree": 0}, "mean_difference": 0.873, "mean_absolute_difference_as_percent_of_the_mean_size": 7.3, "mean_absolute_difference_in_changes_between_members_as_percent_of_their_mean_size": 8.9}, "LDA against r²SCAN+rVV10": {"on_each_member's_sign": {"agree": 3, "disagree": 0}, "on_each_pair's_order": {"agree": 3, "disagree": 0}, "mean_difference": 0.65, "mean_absolute_difference_as_percent_of_the_mean_size": 5.5, "mean_absolute_difference_in_changes_between_members_as_percent_of_their_mean_size": 10.6}, "HSE06 against r²SCAN+rVV10": {"on_each_member's_sign": {"agree": 3, "disagree": 0}, "on_each_pair's_order": {"agree": 3, "disagree": 0}, "mean_difference": -0.1, "mean_absolute_difference_as_percent_of_the_mean_size": 0.8, "mean_absolute_difference_in_changes_between_members_as_percent_of_their_mean_size": 4.1}}}, {"quantity": "the wurtzite phase's e33, in C/m²", "methods_and_checks": ["DFT, for one domain at 0 K, from structures that the learned potential PET-MAD proposed. Each functional has its own relaxations. Against measurements, the constants e of stress-free cells in r²SCAN+rVV10 had errors of −13 to +24% (14 values) in AlN and its alloys."], "members": [{"member": "AlN", "r²SCAN+rVV10": 1.52, "r²SCAN": 1.47, "PBEsol": 1.6, "LDA": 1.66, "HSE06": 1.54}, {"member": "Al0.75Sc0.25N", "r²SCAN+rVV10": 2.41, "r²SCAN": 2.32, "PBEsol": 2.54, "LDA": 2.68, "HSE06": 2.43}, {"member": "Al0.67Sc0.33N", "r²SCAN+rVV10": 2.49, "r²SCAN": 2.4, "PBEsol": 2.66, "LDA": 2.81, "HSE06": 2.5}], "agreement": {"margin": 0.015, "all methods": {"on_each_member's_sign": {"agree": 3, "disagree": 0}, "on_each_pair's_order": {"agree": 3, "disagree": 0}}, "r²SCAN against r²SCAN+rVV10": {"on_each_member's_sign": {"agree": 3, "disagree": 0}, "on_each_pair's_order": {"agree": 3, "disagree": 0}, "mean_difference": -0.0767, "mean_absolute_difference_as_percent_of_the_mean_size": 3.6, "mean_absolute_difference_in_changes_between_members_as_percent_of_their_mean_size": 4.1}, "PBEsol against r²SCAN+rVV10": {"on_each_member's_sign": {"agree": 3, "disagree": 0}, "on_each_pair's_order": {"agree": 3, "disagree": 0}, "mean_difference": 0.127, "mean_absolute_difference_as_percent_of_the_mean_size": 5.9, "mean_absolute_difference_in_changes_between_members_as_percent_of_their_mean_size": 9.3}, "LDA against r²SCAN+rVV10": {"on_each_member's_sign": {"agree": 3, "disagree": 0}, "on_each_pair's_order": {"agree": 3, "disagree": 0}, "mean_difference": 0.243, "mean_absolute_difference_as_percent_of_the_mean_size": 11.4, "mean_absolute_difference_in_changes_between_members_as_percent_of_their_mean_size": 18.6}, "HSE06 against r²SCAN+rVV10": {"on_each_member's_sign": {"agree": 3, "disagree": 0}, "on_each_pair's_order": {"agree": 3, "disagree": 0}, "mean_difference": 0.0167, "mean_absolute_difference_as_percent_of_the_mean_size": 0.8, "mean_absolute_difference_in_changes_between_members_as_percent_of_their_mean_size": 1.0}}}, {"quantity": "the wurtzite phase's d33 with its plane clamped, in pm/V", "methods_and_checks": ["DFT, for one domain at 0 K, from structures that the learned potential PET-MAD proposed. Each functional has its own relaxations. Against measurements, the constants d of stress-free cells in r²SCAN+rVV10 had errors of −22 to +28% (9 values) in AlN and its alloys."], "members": [{"member": "AlN", "r²SCAN+rVV10": 3.94, "r²SCAN": 3.83, "PBEsol": 4.52, "LDA": 4.47, "HSE06": 4.05}, {"member": "Al0.75Sc0.25N", "r²SCAN+rVV10": 9.97, "r²SCAN": 9.52, "PBEsol": 11.7, "LDA": 12.03, "HSE06": 10.15}, {"member": "Al0.67Sc0.33N", "r²SCAN+rVV10": 11.37, "r²SCAN": 10.82, "PBEsol": 13.63, "LDA": 14.11, "HSE06": 11.51}], "agreement": {"margin": 0.05, "all methods": {"on_each_member's_sign": {"agree": 3, "disagree": 0}, "on_each_pair's_order": {"agree": 3, "disagree": 0}}, "r²SCAN against r²SCAN+rVV10": {"on_each_member's_sign": {"agree": 3, "disagree": 0}, "on_each_pair's_order": {"agree": 3, "disagree": 0}, "mean_difference": -0.37, "mean_absolute_difference_as_percent_of_the_mean_size": 4.4, "mean_absolute_difference_in_changes_between_members_as_percent_of_their_mean_size": 5.9}, "PBEsol against r²SCAN+rVV10": {"on_each_member's_sign": {"agree": 3, "disagree": 0}, "on_each_pair's_order": {"agree": 3, "disagree": 0}, "mean_difference": 1.52, "mean_absolute_difference_as_percent_of_the_mean_size": 18.1, "mean_absolute_difference_in_changes_between_members_as_percent_of_their_mean_size": 22.6}, "LDA against r²SCAN+rVV10": {"on_each_member's_sign": {"agree": 3, "disagree": 0}, "on_each_pair's_order": {"agree": 3, "disagree": 0}, "mean_difference": 1.78, "mean_absolute_difference_as_percent_of_the_mean_size": 21.1, "mean_absolute_difference_in_changes_between_members_as_percent_of_their_mean_size": 29.7}, "HSE06 against r²SCAN+rVV10": {"on_each_member's_sign": {"agree": 3, "disagree": 0}, "on_each_pair's_order": {"agree": 3, "disagree": 0}, "mean_difference": 0.143, "mean_absolute_difference_as_percent_of_the_mean_size": 1.7, "mean_absolute_difference_in_changes_between_members_as_percent_of_their_mean_size": 0.9}}}, {"quantity": "the wurtzite phase's thickness coupling kt², in %", "methods_and_checks": ["DFT, for one domain at 0 K, from structures that the learned potential PET-MAD proposed. Each functional has its own relaxations. Against measurements, the coupling of stress-free cells in r²SCAN+rVV10 had errors of −4 to +94% (7 values) in AlN and its alloys."], "members": [{"member": "AlN", "r²SCAN+rVV10": 6.7, "r²SCAN": 6.3, "PBEsol": 7.5, "LDA": 7.9, "HSE06": 7.0}, {"member": "Al0.75Sc0.25N", "r²SCAN+rVV10": 17.8, "r²SCAN": 16.6, "PBEsol": 20.0, "LDA": 21.6, "HSE06": 18.3}, {"member": "Al0.67Sc0.33N", "r²SCAN+rVV10": 18.9, "r²SCAN": 17.6, "PBEsol": 21.7, "LDA": 23.5, "HSE06": 19.3}], "agreement": {"margin": 0.15, "all methods": {"on_each_member's_sign": {"agree": 3, "disagree": 0}, "on_each_pair's_order": {"agree": 3, "disagree": 0}}, "r²SCAN against r²SCAN+rVV10": {"on_each_member's_sign": {"agree": 3, "disagree": 0}, "on_each_pair's_order": {"agree": 3, "disagree": 0}, "mean_difference": -0.967, "mean_absolute_difference_as_percent_of_the_mean_size": 6.7, "mean_absolute_difference_in_changes_between_members_as_percent_of_their_mean_size": 7.4}, "PBEsol against r²SCAN+rVV10": {"on_each_member's_sign": {"agree": 3, "disagree": 0}, "on_each_pair's_order": {"agree": 3, "disagree": 0}, "mean_difference": 1.93, "mean_absolute_difference_as_percent_of_the_mean_size": 13.4, "mean_absolute_difference_in_changes_between_members_as_percent_of_their_mean_size": 16.4}, "LDA against r²SCAN+rVV10": {"on_each_member's_sign": {"agree": 3, "disagree": 0}, "on_each_pair's_order": {"agree": 3, "disagree": 0}, "mean_difference": 3.2, "mean_absolute_difference_as_percent_of_the_mean_size": 22.1, "mean_absolute_difference_in_changes_between_members_as_percent_of_their_mean_size": 27.9}, "HSE06 against r²SCAN+rVV10": {"on_each_member's_sign": {"agree": 3, "disagree": 0}, "on_each_pair's_order": {"agree": 3, "disagree": 0}, "mean_difference": 0.4, "mean_absolute_difference_as_percent_of_the_mean_size": 2.8, "mean_absolute_difference_in_changes_between_members_as_percent_of_their_mean_size": 1.6}}}, {"quantity": "the wurtzite phase's C33, in GPa", "methods_and_checks": ["DFT, for one domain at 0 K, from structures that the learned potential PET-MAD proposed. Each functional has its own relaxations. Against measurements, the stiffness of stress-free cells in r²SCAN+rVV10 had errors of −16 to +14% (19 values) in AlN and its alloys."], "members": [{"member": "AlN", "r²SCAN+rVV10": 384.0, "r²SCAN": 384.0, "PBEsol": 354.0, "LDA": 371.0, "HSE06": 381.0}, {"member": "Al0.75Sc0.25N", "r²SCAN+rVV10": 242.0, "r²SCAN": 244.0, "PBEsol": 217.0, "LDA": 222.0, "HSE06": 239.0}, {"member": "Al0.67Sc0.33N", "r²SCAN+rVV10": 219.0, "r²SCAN": 222.0, "PBEsol": 195.0, "LDA": 199.0, "HSE06": 218.0}], "agreement": {"margin": 1.5, "all methods": {"on_each_member's_sign": {"agree": 3, "disagree": 0}, "on_each_pair's_order": {"agree": 3, "disagree": 0}}, "r²SCAN against r²SCAN+rVV10": {"on_each_member's_sign": {"agree": 3, "disagree": 0}, "on_each_pair's_order": {"agree": 3, "disagree": 0}, "mean_difference": 1.67, "mean_absolute_difference_as_percent_of_the_mean_size": 0.6, "mean_absolute_difference_in_changes_between_members_as_percent_of_their_mean_size": 1.8}, "PBEsol against r²SCAN+rVV10": {"on_each_member's_sign": {"agree": 3, "disagree": 0}, "on_each_pair's_order": {"agree": 3, "disagree": 0}, "mean_difference": -26.3, "mean_absolute_difference_as_percent_of_the_mean_size": 9.3, "mean_absolute_difference_in_changes_between_members_as_percent_of_their_mean_size": 3.6}, "LDA against r²SCAN+rVV10": {"on_each_member's_sign": {"agree": 3, "disagree": 0}, "on_each_pair's_order": {"agree": 3, "disagree": 0}, "mean_difference": -17.7, "mean_absolute_difference_as_percent_of_the_mean_size": 6.3, "mean_absolute_difference_in_changes_between_members_as_percent_of_their_mean_size": 4.2}, "HSE06 against r²SCAN+rVV10": {"on_each_member's_sign": {"agree": 3, "disagree": 0}, "on_each_pair's_order": {"agree": 3, "disagree": 0}, "mean_difference": -2.33, "mean_absolute_difference_as_percent_of_the_mean_size": 0.8, "mean_absolute_difference_in_changes_between_members_as_percent_of_their_mean_size": 1.2}}}]}